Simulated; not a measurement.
{"formula": "Sc2InGa", "space_group": "P4/mmm", "property": "magnetic ordering temperature, exchange couplings and magnons", "method": {"name": "r²SCAN linear response, with a classical Monte Carlo", "program": "The DFT code and UppASD 6.0.2"}, "notes": ["The spins are turned slightly, with all the electrons free to relax, and the energy is mapped on E = −Σ J e·e over pairs of unit vectors, so a positive J favours parallel spins.", "The model leaves out anisotropy, which can hold a collinear order against a small gain.", "The Curie–Weiss temperature is much rougher than an ordering temperature, and can have the wrong sign where couplings compete.", "A coupling's neighbours are the number of such pairs that an atom of its first site has, on average.", "The remaining notes are on the crystal's structure and ground state.", "r²SCAN can give a metal moments that are too large, or that the real one lacks, and can choose the wrong order."], "caution": "Some of these results are doubtful; see the notes after them.", "structure": {"cell": {"a": 3.126, "c": 8.359}, "sites": [["Sc", "2g", 0, 0, 0.2702], ["In", "1c", 0.5, 0.5, 0], ["Ga", "1d", 0.5, 0.5, 0.5]], "relaxed_in": "r²SCAN", "starting_structure": "a calculated one from the Alexandria database"}, "values": {"neel_temperature_K": 135, "mean_field_temperature_K": 212, "curie_weiss_temperature_K": 185, "model_keeps_the_order": false, "magnon_bandwidth_meV": null, "mean_spins_with_what_they_induce_μB": {"Sc": 0.42}, "chief_couplings": [{"pair": "Sc–Sc", "distance_Å": 3.13, "neighbours": 4, "spins": "parallel", "J_meV": 13.0}, {"pair": "Sc–Sc", "distance_Å": 3.84, "neighbours": 1, "spins": "opposed", "J_meV": 5.8}, {"pair": "Sc–Sc", "distance_Å": 4.42, "neighbours": 4, "spins": "parallel", "J_meV": -2.9}, {"pair": "Sc–Sc", "distance_Å": 4.52, "neighbours": 1, "spins": "opposed", "J_meV": 0.8}, {"pair": "Sc–Sc", "distance_Å": 4.95, "neighbours": 4, "spins": "opposed", "J_meV": -2.1}, {"pair": "Sc–Sc", "distance_Å": 5.86, "neighbours": 4, "spins": "opposed", "J_meV": -1.3}, {"pair": "Sc–Sc", "distance_Å": 6.25, "neighbours": 4, "spins": "parallel", "J_meV": 2.0}, {"pair": "Sc–Sc", "distance_Å": 8.32, "neighbours": 8, "spins": "opposed", "J_meV": 0.43}]}, "ground_state": {"method": "r²SCAN", "program": "dft", "energy_above_hull_meV_per_atom": 28, "magnetic_order": "antiferromagnetic"}, "notes_on_the_results": {"notes": ["In this calculation it is a metal.", "All of one atom's couplings add up to: Sc +54.7 meV. In such a sum each counts as positive where it favours this order. The model fades them out between 12 and 24 Å, and each sum is of the faded ones, though the chief couplings are given whole. In the model, parallel spins lie 3.4 meV per spin above this order, with the structure held.", "Cooled in UppASD, the model ends in a spiral or canted state, 0.07 meV per spin below this order. That gain is 0.3% of the cooled state's energy. In that state the Sc–Sc pairs at 6.32 Å that are opposed in this order have a mean cosine of −0.50, and the Sc–Sc pairs at 8.32 Å that are opposed in this order have a mean cosine of −0.50.", "In a classical Monte Carlo (UppASD) the cooled state orders at 135 K, against 212 K in mean field. That state isn't the collinear order that was calculated, but is nearly level with it and has no net moment either, so its temperatures are taken for the crystal's. Moments this small change their size as they turn, which the model leaves out, so the temperatures may be wrong by a factor of two or more. Couplings that oppose this order cancel 39% of those that favour it. The Monte Carlo's figure is sensitive to errors in that share.", "The response is on a k-mesh of 1,024 points, with a smearing of 0.1 eV.", "A metal's distant couplings converge slowly. In our test on 142 metals of up to 16 atoms, by the force theorem, a k-mesh 1.5 times as fine, with the couplings faded out by 36 Å, changed the mean-field temperature by a median 1%. It changed those stiffnesses and magnon speeds that we would give as values by a median 3%, and one in ten by over 14%, and it reversed the order's stability against small turns in 9 of the metals."]}, "run_times": {"this_property": ["r²SCAN single point (4 atoms, 196 k-points, spin-polarised, light settings): 8 s on 4 vCPUs (AMD EPYC).", "r²SCAN single point with exchange couplings (4 atoms, 1,024 k-points, spin-polarised): 9.0 min on 4 vCPUs (Intel Xeon).", "UppASD, classical Heisenberg Monte Carlo temperature scan with the model's ground state (2 spins and 1,410 couplings per cell, supercells of some thousands of spins): 12 min on 4 vCPUs (AMD EPYC).", "Together these used 86 vCPU-minutes."]}}